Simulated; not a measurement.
{"formula": "K3ErTm2Se6", "space_group": "C2/m", "property": "effective masses", "method": {"name": "r²SCAN+rVV10 without spin–orbit coupling or phonons, as the bare bands' conductivity masses, averaged over each edge's carriers at 300 K", "program": "Our DFT code and BoltzTraP2 26.3.1", "known_error": "We have no test with 4f electrons in the core, and in our tests against HSE06 with spin–orbit coupling, r²SCAN's mean masses were 8% off for the electrons of 12 semiconductors and 13% off for the holes of nine, which were mostly too light."}, "notes": ["A carrier's mass is the harmonic mean over directions.", "The distance to the next band is the least at one k-point, among the states within 0.1 eV of the edge.", "Real 4f levels, which are left out, can lie within the gap, and then take the place of a band edge.", "Coordinates of k are in the reciprocal axes of the conventional cell.", "The remaining notes are on the crystal's structure and ground state.", "Er and Tm are calculated as trivalent, with their 4f electrons held in the core, so those moments and levels are left out. Their PAW files are pslibrary's, regenerated with an added f projector that was set by agreement with VASP.", "Tm's empty 4f level may really lie below the conduction band, and narrow the gap.", "The gap in r²SCAN+rVV10 is usually too narrow, unless a real 4f level lies inside it."], "values": {"electron_mass_mₑ": 0.5, "electron_masses_by_direction_mₑ": {"along b": 0.44, "along a": 0.44, "normal to the ab plane": 0.7}, "electron_density_of_states_mass_mₑ": 1.3, "effective_density_of_conduction_states_at_300_K_per_cm3": 3.9e+19, "conduction_bottom_at": "zone-boundary point k = (0, 1, 0)", "distance_to_the_next_conduction_band_eV": 0.36, "hole_mass_mₑ": 0.69, "hole_masses_by_direction_mₑ": {"along b": 0.5, "along a": 0.5, "normal to the ab plane": 3.1}, "hole_density_of_states_mass_mₑ": 1.3, "effective_density_of_valence_states_at_300_K_per_cm3": 3.9e+19, "valence_top_at": "Γ", "distance_to_the_next_valence_band_eV": 0.0}, "structure": {"cell": {"a": 7.133, "b": 12.354, "c": 7.911, "beta": 107.5}, "sites": [["K", "2a", 0, 0, 0], ["K", "4g", 0, 0.3336, 0], ["Er", "2d", 0, 0.5, 0.5], ["Tm", "4h", 0, 0.1667, 0.5], ["Se", "4i", 0.234, 0, 0.7051], ["Se", "8j", 0.2357, 0.3328, 0.7052]], "relaxed_in": "r²SCAN+rVV10", "starting_structure": "a calculated one from the Alexandria database"}, "ground_state": {"method": "r²SCAN+rVV10", "program": "our DFT code", "energy_above_hull_meV_per_atom": 0, "magnetic_order_without_4f_moments": "none"}, "notes_on_the_results": {"notes": ["Two bands meet at the valence top, to within 5 meV."]}, "run_times": {"this_property": ["Our DFT code, r²SCAN+rVV10 single point with band energies, 6 runs (12 atoms, 30 k-points): from 13 s (bands at 55 k-points) to 65 s (bands at 301 k-points) on 16 vCPUs (Intel Xeon), summing to 4.0 min.", "BoltzTraP2, band interpolation and Boltzmann transport (12 atoms, 6 bands, 708 irreducible k-points): 31 s on 4 vCPUs (AMD EPYC).", "Together these used 66 vCPU-minutes."]}}